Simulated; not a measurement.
{"formula": "C6H6CeNO8S", "space_group": "P-1", "property": "Bader charges", "method": {"name": "r²SCAN+rVV10, with Bader's analysis of the density", "program": "our DFT code", "known_error": "In our tests on over 100 crystals, our DFT code's and VASP's mean charges of an element differed by 0.01 e in the median, and by about 0.3 e at most, in perchlorates, where our DFT code's match a calculation with all the electrons."}, "notes": ["Sites are numbered by element in the order of the structure's list, and are given only where an element's atoms differ by 0.05 e or more.", "A Bader charge is not an oxidation state: in a salt it's usually smaller, and in an alloy it also counts how the atoms share the space.", "Our own script averages the atoms' charges, and gives any maximum of the density on a bond between two like atoms of a non-metal or metalloid to those atoms.", "The remaining notes are on the crystal's structure and ground state.", "r²SCAN leaves the 4f electron of trivalent Ce at the Fermi level, which can make an insulator a metal. A partly filled 4f shell has several states in r²SCAN, and a calculation can end in one that is up to 0.1 eV per atom above the lowest.", "Beside the open 4f shell of trivalent Ce, Eu or Yb, the gap in r²SCAN+rVV10 usually opens at the 4f levels, and was 4 to 8 times too narrow in our tests on five oxides.", "r²SCAN+rVV10 can choose the wrong magnetic order, or give one to a crystal that really has none."], "caution": "The crystal's structure or ground state is in some doubt; see the notes after the results.", "structure": {"cell": {"a": 6.576, "b": 7.275, "c": 10.302, "alpha": 77.25, "beta": 86.26, "gamma": 92.04}, "sites": [["N", "2i", 0.1999, 0.1264, 0.3545], ["H", "2i", 0.1451, 0.4618, 0.777], ["H", "2i", 0.1842, 0.8448, 0.3499], ["H", "2i", 0.2233, 0.4057, 0.3633], ["H", "2i", 0.2943, 0.3252, 0.6092], ["H", "2i", 0.2693, 0.742, 0.5898], ["H", "2i", 0.3115, 0.6109, 0.8023], ["Ce", "2i", 0.3289, 0.2337, 0.0146], ["C", "2i", 0.2142, 0.9421, 0.4131], ["C", "2i", 0.2356, 0.2637, 0.4216], ["C", "2i", 0.2729, 0.2159, 0.5542], ["C", "2i", 0.2587, 0.8904, 0.5448], ["C", "2i", 0.2837, 0.0269, 0.6188], ["C", "2i", 0.3236, 0.9806, 0.7635], ["O", "2i", 0.039, 0.7367, 0.0066], ["O", "2i", 0.1049, 0.635, 0.2394], ["O", "2i", 0.1428, 0.1729, 0.233], ["O", "2i", 0.2869, 0.4792, 0.7974], ["O", "2i", 0.2639, 0.0956, 0.8294], ["O", "2i", 0.3316, 0.8743, 0.0921], ["O", "2i", 0.3371, 0.5596, 0.0664], ["O", "2i", 0.4195, 0.8342, 0.8071], ["S", "2i", 0.1958, 0.701, 0.1031]], "relaxed_in": "r²SCAN+rVV10", "starting_structure": "a measured one from the Crystallography Open Database"}, "values": {"mean_charges_e": {"N": -0.71, "H": 0.31, "Ce": 2.32, "C": 0.44, "O": -1.27, "S": 4.08}, "charges_of_unlike_sites_e": {"H1": 0.63, "H2": 0.19, "H3": 0.19, "H4": 0.13, "H5": 0.1, "H6": 0.63, "C1": 0.41, "C2": 0.4, "C3": 0.01, "C4": 0.01, "C5": 0.0, "C6": 1.78, "O1": -1.42, "O2": -1.41, "O3": -0.67, "O4": -1.26, "O5": -1.26, "O6": -1.43, "O7": -1.42, "O8": -1.29}, "mean_basin_volumes_Å3": {"N": 8.7, "H": 4.3, "Ce": 16.9, "C": 9.1, "O": 15.2, "S": 3.5}}, "ground_state": {"method": "r²SCAN+rVV10", "program": "our DFT code", "energy_above_hull_meV_per_atom": 206, "magnetic_order": "ferromagnetic", "kind_of_order_is_decided_in_this_method": false}, "notes_on_the_results": {"notes": ["The basins leave out 4% of the cell, where the density is under 0.001 electrons per bohr³.", "The remaining notes are on the crystal's structure and ground state.", "One compound that might be among its lowest competing phases, Ce₂(SO₄)₃·4H₂O (space group P2_1/c, with 116 atoms in its primitive cell), went uncalculated, so the energy above the hull may be too low.", "The magnetic order is undecided, since the lowest states are too close to rank with confidence."]}, "run_times": {"this_property": ["Our DFT code, r²SCAN+rVV10 single point with Bader charges (46 atoms, 96 k-points, spin-polarised): 6.8 min on 32 vCPUs (AMD EPYC)."]}}